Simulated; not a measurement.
{"formula": "K2Ca2USe6", "space_group": "C2/m", "property": "spin–orbit splittings at the band edges", "method": {"name": "r²SCAN with spin–orbit coupling", "program": "dft", "known_error": "In our tests on 11 semiconductors with no atom heavier than tellurium, r²SCAN's split-off energies were typically 5% under the measured ones (in Carrier and Wei, arXiv:cond-mat/0403409), while its gaps are usually too narrow, and its spin splittings have had only one test against measurement (Sakano et al., arXiv:1205.3005)."}, "notes": ["The bands, and so the gap, were made self-consistent with spin–orbit coupling, with no atom moved.", "The crystal has an inversion, which with time reversal keeps every level twofold, so no band's spins are split.", "Coordinates of k are in the reciprocal axes of the conventional cell.", "The remaining notes are on the crystal's structure and ground state.", "With spin–orbit coupling a gap in r²SCAN+rVV10 is usually too narrow, so it needn't be nearer the real one than the gap without."], "caution": "The crystal's structure or ground state is in some doubt; see the notes after the results.", "values": {"r²SCAN_gap_without_the_coupling_eV": 0.98, "r²SCAN_gap_with_the_coupling_eV": 0.83, "valence_top_at": "zone-boundary point k = (0, 1, 0)", "conduction_bottom_at": "Γ", "valence_spin_splitting_meV": 0, "valence_spin_splitting_coefficient_α_eV_Å": 0, "conduction_spin_splitting_meV": 0, "conduction_spin_splitting_coefficient_α_eV_Å": 0}, "structure": {"cell": {"a": 7.243, "b": 12.372, "c": 8.01, "beta": 108.28}, "sites": [["K", "4g", 0, 0.1745, 0], ["Ca", "4h", 0, 0.3338, 0.5], ["U", "2c", 0, 0, 0.5], ["Se", "4i", 0.2351, 0, 0.2969], ["Se", "8j", 0.2257, 0.1536, 0.7049]], "relaxed_in": "r²SCAN+rVV10", "starting_structure": "a calculated one from the Alexandria database"}, "ground_state": {"method": "r²SCAN+rVV10", "program": "dft", "energy_above_hull_meV_per_atom": 75, "magnetic_order": "none"}, "notes_on_the_results": {"notes": ["Without the coupling, neither edge is a threefold level that lies clear of the other bands, so no split-off energy is given.", "The remaining notes are on the crystal's structure and ground state.", "At its size, the gap in r²SCAN+rVV10 is typically 20 to 40% too narrow, by our tests, and can be under half the real one."]}, "run_times": {"this_property": ["r²SCAN single point, 2 runs (11 atoms): 18 s (30 k-points) and 26 s (108 k-points) on 4 vCPUs (Intel Xeon).", "r²SCAN single point with band energies (11 atoms, 30 k-points, bands at 78 k-points): 11 s on 16 vCPUs (Intel Xeon).", "r²SCAN single point with band energies (11 atoms, 30 k-points, bands at 45 k-points): 31 s on 4 vCPUs (Intel Xeon).", "r²SCAN+SOC single point with band energies (11 atoms, 30 k-points, with a search for the band edges over many further k-points): 20 s on 16 vCPUs (Intel Xeon).", "Together these used 13 vCPU-minutes."]}}